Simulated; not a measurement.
{"formula": "Yb3AuO6", "space_group": "P-1", "property": "band gap", "method": {"name": "HSE06, without phonons or spin–orbit coupling", "program": "dft", "known_error": "We have no test on such magnets, and in our tests on 44 magnetic insulators of 3d metals HSE06 missed the measured gap by 0.7 eV on average."}, "notes": ["Whether the gap is direct is judged in the zone of the magnetic cell, which is twice as large as the crystal's primitive cell and folds its bands.", "Spin–orbit coupling, which is left out, splits a partly filled f shell, and may change this gap markedly.", "The remaining notes are on the crystal's structure and ground state.", "r²SCAN binds trivalent Yb too weakly, by about 0.6 eV for each Yb atom beyond its usual error, and divalent YbCl₂ by 0.4, in our tests against measurement. It also puts Yb's filled 4f levels too high, which narrows the gap of a compound of divalent Yb or closes it.", "r²SCAN can choose the wrong magnetic order, or give one to a crystal that really has none."], "caution": "The crystal's structure or ground state is in some doubt; see the notes after the results.", "structure": {"cell": {"a": 3.513, "b": 5.464, "c": 6.934, "alpha": 89.83, "beta": 77.19, "gamma": 88.88}, "sites": [["Yb", "1a", 0, 0, 0], ["Yb", "2i", 0.3868, 0.5305, 0.264], ["Au", "1b", 0, 0, 0.5], ["O", "2i", 0.1268, 0.2025, 0.7154], ["O", "2i", 0.1686, 0.6824, 0.6056], ["O", "2i", 0.4781, 0.2558, 0.03]], "relaxed_in": "r²SCAN", "starting_structure": "a guess, made by putting other elements into another crystal's structure, and relaxing or resizing it with learned potentials"}, "values": {"band_gap_eV": 3.54, "gap_type": "indirect, but nearly direct", "least_direct_gap_eV": 3.55, "band_gap_with_spin_orbit_eV": null}, "ground_state": {"method": "r²SCAN", "program": "dft", "energy_above_hull_meV_per_atom": 0, "band_gap_eV": 0.51, "band_gap_with_spin_orbit_eV": 0.35, "magnetic_order": "antiferromagnetic", "kind_of_order_is_decided_in_this_method": false}, "notes_on_the_results": {"notes": ["HSE06 with spin–orbit coupling isn't set up here for magnets. The change that the coupling makes in r²SCAN would leave a gap of 3.37 eV, but what it does to this partly filled shell there needn't hold in HSE06.", "The remaining notes are on the crystal's structure and ground state.", "The magnetic order is undecided, since the lowest states are too close to rank with confidence.", "The gap depends on the order: in r²SCAN and on the same k-points, another state, with a net moment of 3.0 μB per formula unit, has a gap that is 0.10 eV narrower."]}, "run_times": {"this_property": ["HSE06 single point with band energies (20 atoms, 30 k-points, bands at 10 k-points, spin-polarised): 20 min on 16 vCPUs (AMD EPYC)."]}}